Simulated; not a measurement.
{"formula": "Sc2V4Al3C3", "space_group": "C2/c", "property": "electric field gradients and quadrupole couplings", "method": {"name": "r²SCAN", "program": "dft", "known_error": "In our tests on 74 crystals, none a known magnet or with a U, 83 quadrupole couplings lay typically 10% from the measured ones, but small ones can be far off, and in four salts with nearly degenerate d orbitals Fe's Mössbauer splittings were mostly 1.6 to 3 times too large."}, "notes": ["The gradients are for atoms at rest. Vzz is the tensor's principal value of largest size. A coupling is the size of eQVzz/h, for the isotope's tabulated quadrupole moment Q (Stone, IAEA, INDC(NDS)-0833, 2021). A site's number counts its element's sites in the structure's order.", "The gradients are those of the magnetic state, whose order, uneven filling of the orbitals or slight distortion can give a site a gradient or an asymmetry that the structure's symmetry forbids. Where it makes a site's atoms differ, the largest is given. An NQR line leaves out the hyperfine field of that order, which would split it."], "caution": "The crystal's structure or ground state is in some doubt; see the notes after the results.", "values": {"sites": {"Sc": {"Vzz_1e21_V_per_m2": 1.66, "asymmetry": 0.63, "isotope": "45Sc", "quadrupole_coupling_size_MHz": 8.81, "highest_NQR_line_MHz": 1.81}, "V1": {"Vzz_1e21_V_per_m2": 2.42, "asymmetry": 0.72, "isotope": "51V", "quadrupole_coupling_size_MHz": 3.05, "highest_NQR_line_MHz": 0.618}, "V2": {"Vzz_1e21_V_per_m2": 2.51, "asymmetry": 0.61, "isotope": "51V", "quadrupole_coupling_size_MHz": 3.16, "highest_NQR_line_MHz": 0.65}, "Al1": {"Vzz_1e21_V_per_m2": -2.43, "asymmetry": 0.44, "Vzz_axis": "at 89° to its shortest bond (to Al)", "isotope": "27Al", "quadrupole_coupling_size_MHz": 8.62, "highest_NQR_line_MHz": 2.5}, "Al2": {"Vzz_1e21_V_per_m2": -2.71, "asymmetry": 0.46, "Vzz_axis": "at 88° to its shortest bond (to Al)", "isotope": "27Al", "quadrupole_coupling_size_MHz": 9.6, "highest_NQR_line_MHz": 2.77}, "C1": {"Vzz_1e21_V_per_m2": 1.43, "asymmetry": 0.16}, "C2": {"Vzz_1e21_V_per_m2": -0.82, "asymmetry": 0.62}}}, "structure": {"cell": {"a": 9.164, "b": 5.286, "c": 13.518, "beta": 103.43}, "sites": [["Sc", "8f", 0.0409, 0.0792, 0.8895], ["V", "8f", 0.1089, 0.4044, 0.0746], ["V", "8f", 0.2308, 0.4228, 0.4255], ["Al", "4e", 0, 0.427, 0.25], ["Al", "8f", 0.2449, 0.1591, 0.2516], ["C", "4c", 0.25, 0.25, 0], ["C", "8f", 0.0869, 0.2606, 0.5]], "relaxed_in": "r²SCAN", "starting_structure": "a calculated one from the Open Quantum Materials Database"}, "ground_state": {"method": "r²SCAN", "program": "dft", "energy_above_hull_meV_per_atom": 0, "magnetic_order": "ferromagnetic", "kind_of_order_is_decided_in_this_method": false}, "notes_on_the_results": {"notes": ["By Löwdin's projections, Al1's p orbital along the axis of Vzz holds 1.03 electrons, and the two across it 0.78 each on average; Al2's p orbital along the axis of Vzz holds 1.04 electrons, and the two across it 0.79 each on average. These counts move charge from anions to cations, so they compare only between sites with like neighbours, and to about 0.03 electron. In our tests such counts followed large changes of a gradient, but not always those of about 10%.", "At Sc, V1, V2, C1 and C2, a coarser mesh of k-points may change the gradient by up to a quarter, or by 0.04 × 10²¹ V/m² where it is small.", "The remaining notes are on the crystal's structure and ground state.", "The magnetic order is undecided, since the lowest states are too close to rank with confidence. DFT often gives a metal weak moments that the real one lacks, so this one's may not be real."]}, "run_times": {"this_property": ["r²SCAN single point with electric field gradients, 2 runs (24 atoms, spin-polarised): 1.9 min (300 k-points) and 2.5 min (576 k-points) on 16 vCPUs (AMD EPYC).", "r²SCAN single point (24 atoms, 300 k-points, spin-polarised): 97 s on 16 vCPUs (AMD EPYC).", "Together these used 96 vCPU-minutes."]}}